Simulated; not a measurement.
{"property": "core-level binding energies and their shifts (XPS)", "surface": "hydroxylated α-Al₂O₃(0001), with 15.3 bridging OH per nm²", "species": "InCl3 (indium trichloride), adsorbed whole. Its In is bonded to 2 O of the surface. It accepts 4 hydrogen bonds.", "structure_from": "r²SCAN+rVV10 in our DFT code relaxed it, after a search with a learned potential. It's a structure in which the adsorbate stays whole, but not the lowest. In that functional it lies at -2.54 eV from the clean slab and the free adsorbate.", "series": ["Core levels after adsorption of compounds of In on hydroxylated α-Al₂O₃(0001), with 15.3 bridging OH per nm², changing the ligands", "Core levels after adsorption of the compounds MCl3 on hydroxylated α-Al₂O₃(0001), with 15.3 bridging OH per nm², changing the central atom M", "Core levels after adsorption of InCl3 on hydroxylated crystalline oxides, changing the oxide", "Core levels after adsorption of InCl3 on the metals, nitrides and oxides that meet in selective deposition, changing the surface", "Core levels after adsorption of InCl3 on α-Al₂O₃(0001), changing how the surface is ended"], "slab": "The slab was cut from the bulk crystal, with 4 Al–O₃–Al layers, of which the lowest is held. Each outer Al was replaced by three H. Its back is bare and relaxed. Here its cell has 49 Al, 84 O, 21 H, In and 3 Cl in all, on 1.37 nm², which makes 0.73 of the added species per nm².", "definition": "A binding energy is the energy that takes one electron out of that atom's core shell, with the other electrons relaxed and the nuclei held, as in the main line of an X-ray photoelectron spectrum (XPS). It counts from the clean face's vacuum level, with the substrate's own lines held where they are on the clean face, as spectra are aligned in practice. A measured spectrum counts from the sample's Fermi level, and so lies several eV lower, so it's the distances between the lines here, the substrate's included, that compare with one. A shift is this line less the other, so that a positive one is a higher binding energy. Its initial-state part is the change in the depth of the shell's Kohn–Sham level without a hole, and its final-state part is the rest, which is negative where the hole is better screened. Satellites, multiplets and vibrations are left out.", "method": "Plane-wave PAW DFT in VASP 6.6.1, in r²SCAN, HSE06 and PBEsol, all on that one structure, with a cutoff of 450 eV, real-space projectors, Gaussian smearing of 0.05 eV, the Γ point, and the Coulomb kernel cut off across the vacuum. The PAW files are Al_GW, O, H, In_d and Cl_GW. Each energy is the difference of two self-consistent total energies, with and without the hole (ΔSCF). The hole is spherical and has no spin, and the rest of the core is frozen. The runs have no spin. The electron leaves the slab. Our own classical correction turns the thin slab, with a hole in every cell, into a thick solid with one hole. It treats the hole as a charge in a layered dielectric (after Komsa and Pasquarello, Phys. Rev. Lett. 110, 095505, 2013), whose permittivity is the slab's own answer to a field in r²SCAN. With a hole the bands' fillings are held, with few or no empty bands, so VASP's warnings of too few bands and of their order are expected. The energy is minimised until a step gains under 3 meV, or for at most 16 steps (twice, if those still gain over 30), in PBEsol from the ground state's orbitals, and then in each other functional from the last one's. That aims at the state which grows out of the ground state, though where the hole pulls an empty level down, electrons can drift into it. Charges are Bader's, from critic2, and count the hole's own. They're only a rough guide to a shift, since a hole makes its atom's basin swell, and the border between two atoms of one element moves easily. So a species' gain of Bader electrons overstates what the hole draws from the slab, most of all where its atom is bonded to the surface. A bond here is a distance within about 0.4 Å of the sum of two covalent radii.", "scale": "The calculation gives only differences, so each functional is made to match one measured line of each element, which no shift depends on: In 3d5/2 at 443.9 eV from the Fermi level in indium (as given by the X-Ray Data Booklet), with HSE06 made to match r²SCAN on InMe3 gas instead; Cl 2p3/2 at 207.39 eV in HCl gas (as given by Beach, 1985); O 1s at 539.9 eV in H2O gas (as given by Ozaki et al., 2016); Al 2p3/2 at 72.7 eV from the Fermi level in aluminium (as given by Preobrajenski et al., 2021), with HSE06 made to match r²SCAN on AlCl3 gas instead. ", "known_errors": "Our lab check was on OH, water and small molecules on oxides, half of them on TiO₂. r²SCAN missed 14 measured shifts between two lines of one element in one sample by 0.30 eV on average, or 11% of their mean size (HSE06 by 0.31 eV and PBEsol by 0.29 eV), and by 1.1 at most, and had the right sign in 14 of the 14 of 0.2 eV or more. It missed 4 distances between lines of unlike elements by 0.34 eV on average, or 0.16% (HSE06 by 0.26 eV and PBEsol by 0.53 eV), and by 0.5 at most. That met our own marks. It had no case like this one, with such a species on this sort of substrate, so these values' errors may be larger. The scale of In and Al is set in a metallic crystal, and carries over to other materials less well. On such scales r²SCAN's binding energies of gases were off from measurements by -0.1 to +0.1 eV for Sn, -1.2 to -0.3 eV for Ti, -1.1 to -0.3 eV for Cr, +0.3 to +0.4 eV for Fe and +0.2 to +0.9 eV for Co (at most 0.3%), and no other element was tested. A distance between such a line and another element's has that error too, and shifts between like compounds should be surer. On the molecules by which we chose the PAW files, r²SCAN's shifts differed on average from those of all-electron PySCF, whose whole core relaxes, by 0.04 eV for In (2%; 3 molecules; 0.08 eV in the final-state part alone), 0.09 eV for Cl (3%; 7 molecules; 0.03 eV in the final-state part alone), 0.03 eV for O (2%; 8 molecules; 0.05 eV in the final-state part alone) and 0.15 eV for Al (6%; 6 molecules; 0.09 eV in the final-state part alone). In tests on a few insulators and semiconductors, a line moved by 0.03 eV on average and 0.16 at most with the holes twice as far apart, at the same coverage (21 holes, in PBEsol); by 0.03 eV on average and 0.10 at most with a thicker slab (9 holes, in PBEsol); by 0.01 eV on average and 0.08 at most with a finer k-mesh (15 holes, in PBEsol); by 0.03 eV on average and 0.13 at most with a cutoff of 600 eV and exact projectors (9 holes, in r²SCAN). Between our thin slabs of one compound, the distance of the substrate's own lines from each other varies by up to about 0.4 eV (0.7 in SrTiO₃). No shift of a surface species from a free molecule was checked against measurements, and such a one also has the error of the face's vacuum level. The lines are for this coverage, and include the field of the species in the other cells. In three PBEsol tests outside metals, a quarter of the coverage moved a line by 0.14 to 0.37 eV, or 14 to 27% of the species' change to the vacuum level. A line also depends on its structure: bonds 0.02 Å shorter moved one molecule's Hf 4f by 0.22 eV.", "substrate": {"about": "Its own lines are of a hole on one atom near the clean slab's middle, which is only 4 Å under its outermost atoms, moved by their initial-state shifts to the mean of that element's atoms there.", "binding_energy_eV": {"Al 2p3/2": {"r²SCAN": 77.52, "HSE06": 77.42, "PBEsol": 77.28}, "O 1s": {"r²SCAN": 534.24, "HSE06": 534.16, "PBEsol": 534.34}}, "standard_deviation_of_those_atoms'_levels_in_r²SCAN_eV": {"Al": 0.13, "O": 0.04}, "electronic_permittivity_in_the_slab's_middle_in_r²SCAN": 3.1, "change_of_the_vacuum_level_from_the_clean_face's_in_r²SCAN_eV": 1.9}, "lines": [{"line": "In 3d5/2", "atom": "In1", "which_is": "In in InCl3, bonded to 3 Cl, and to 2 O of the surface", "atoms_like_it_with_itself": 1, "bond_lengths_ang": {"Cl": [2.4, 2.42, 2.44], "surface O": [2.26, 2.28]}, "height_over_the_clean_face's_outermost_heavy_atom_ang": 1.8, "binding_energy_eV": {"r²SCAN": 449.37, "HSE06": 449.37, "PBEsol": 449.2}, "shifts": [{"from": "free InCl3's In bonded to 3 Cl", "eV": {"r²SCAN": -3.93, "HSE06": -3.96, "PBEsol": -3.96}, "initial-state_part_in_r²SCAN_eV": -2.89, "final-state_part_in_r²SCAN_eV": -1.04}], "in_r²SCAN": {"bader_charge_without_and_with_the_hole_e": [1.8, 2.18], "species'_gain_of_bader_electrons_with_the_hole": 0.23, "correction_for_the_hole's_images_already_included_eV": 2.45}}, {"line": "Cl 2p3/2", "atom": "Cl2", "which_is": "Cl in InCl3, bonded to In", "atoms_like_it_with_itself": 3, "bond_lengths_ang": {"In": [2.4]}, "hydrogen_bonds": ["accepted from O, 2.08 Å from the H"], "height_over_the_clean_face's_outermost_heavy_atom_ang": 2.9, "binding_energy_eV": {"r²SCAN": 202.45, "HSE06": 202.42, "PBEsol": 202.5}, "shifts": [{"from": "free InCl3's Cl bonded to In", "eV": {"r²SCAN": -3.47, "HSE06": -3.51, "PBEsol": -3.45}, "initial-state_part_in_r²SCAN_eV": -2.62, "final-state_part_in_r²SCAN_eV": -0.85}], "in_r²SCAN": {"bader_charge_without_and_with_the_hole_e": [-0.63, 0.09], "species'_gain_of_bader_electrons_with_the_hole": 0.16, "range_of_the_like_atoms'_initial-state_shifts_from_this_one_eV": [-0.02, 0.12], "correction_for_the_hole's_images_already_included_eV": 2.53}}, {"line": "O 1s", "atom": "O3", "which_is": "surface O bonded to H and 2 Al, and to In of the species", "atoms_like_it_with_itself": 2, "bond_lengths_ang": {"H": [0.98], "Al": [1.86, 1.99], "species In": [2.28]}, "hydrogen_bonds": ["donated to O, 2.17 Å from the H", "donated to O, 2.09 Å from the H"], "height_over_the_clean_face's_outermost_heavy_atom_ang": 0.0, "binding_energy_eV": {"r²SCAN": 535.97, "HSE06": 535.9, "PBEsol": 535.92}, "shifts": [{"from": "the substrate's own line", "eV": {"r²SCAN": 1.73, "HSE06": 1.74, "PBEsol": 1.58}, "initial-state_part_in_r²SCAN_eV": 1.31, "final-state_part_in_r²SCAN_eV": 0.42}], "in_r²SCAN": {"bader_charge_without_and_with_the_hole_e": [-1.49, -0.92], "range_of_the_like_atoms'_initial-state_shifts_from_this_one_eV": [0.0, 0.09], "correction_for_the_hole's_images_already_included_eV": 2.26}}], "agreement_of_the_functionals": {"shifts_whose_sign_they_agree_on": 3, "shifts_whose_sign_they_disagree_on": 0, "their_mean_span": "0.09 eV, or 3% of the shifts' mean size"}, "clean_face's_top_atoms'_binding_energies_in_r²SCAN_eV": ["O bonded to H and 2 Al, 0.0 Å deep: 535.89", "O bonded to 4 Al, 2.2 Å deep: 534.48"], "structure": {"about": "In Å, with z along the outward normal. The atoms with lines are numbered, and the rest of the species and the slab's nearest atoms follow.", "cell_ang": [[12.576, 0.0, 0.0], [-6.288, 10.891, 0.0], [0.0, 0.0, 20.0]], "atoms": ["In1 0.00 0.00 0.00", "Cl2 -0.19 2.14 1.06", "O3 1.23 0.77 -1.76", "Cl -1.85 -1.29 0.94", "Cl 1.93 -1.02 1.04", "H 1.94 1.43 -1.65", "Al 1.70 -0.74 -2.74", "Al -0.15 1.34 -3.09", "H -0.35 2.66 -0.95", "H -2.31 -2.22 -0.93", "O -1.28 0.28 -1.83", "H 3.26 -1.05 -0.93", "H 1.10 -2.22 -1.01", "H -1.32 -0.68 -2.03", "O 0.58 -1.79 -1.71", "O 0.27 -0.28 -3.94", "O -0.43 2.77 -1.91", "H -3.63 -0.47 -0.91", "O 2.77 0.21 -3.96", "O 1.04 2.47 -3.96", "O 3.21 -1.20 -1.88", "O 2.25 3.48 -1.82", "O 4.09 1.25 -1.83", "O -2.30 -2.30 -1.90", "H 4.37 1.01 -0.94", "Al 0.73 3.93 -2.69", "H 2.42 3.79 -0.93", "Al 2.57 1.85 -4.81", "Al 4.38 -0.23 -3.01"]}, "run_times": ["the ground state of a slab in VASP, in PBEsol and then r²SCAN and then HSE06, with its answer to a field (158 atoms): 1,609 s on 16 vCPUs (Intel Xeon).", "a core hole of a slab in VASP, in PBEsol and then r²SCAN and then HSE06, 3 runs (158 atoms): 948 to 1,046 s each on 16 vCPUs (AMD EPYC, Intel Xeon)."]}